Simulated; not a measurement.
{"formula": "Ba4Ga2O7", "space_group": "P2_1/c", "property": "orbital make-up of the electronic states", "method": {"name": "r²SCAN, with Löwdin's projections of the states", "program": "our DFT code", "known_error": "In our tests on 61 crystals, our DFT code and VASP agreed within 0.05 eV on a centre and 1 point on a share nine times in ten, but another choice of orbitals often changes a share by 10 to 60% of itself, and typically moves a centre by 0.1 eV, or by 0.3 for an early metal's d and 0.7 for a metal's p."}, "notes": ["Our DFT code projects the states on free atoms' orbitals, made orthogonal by Löwdin's method, and our own script averages over energy, so counts and shares are approximate.", "A shell's centre is the mean energy of the middle 80% of its filled states, over all its element's atoms, and its marks are the means around their 10% and 90% points. Its count includes its share of the bonds, so a formally empty shell has one too.", "What a shell has below the lowest energy that is counted, as in the 2s bands of N, O and F, is left out, so its count can be short.", "Energies are from the valence-band top, and states are counted down to −12 eV, or −17 for Ba 5p and Ga 4s. A shell may have gaps between its marks, so its centre is a mean and needn't be a level. Weight in a distant band can pull a mark far out, and the centre too.", "The shares of the highest filled and the lowest empty state are means over any states that are degenerate with them. Those within 0.3 eV can differ, since a flatter band nearby can outweigh that state.", "The empty d shell of Ba is projected on for the shares, and not for the counts.", "The d shell of Ba is wide enough to take in part of the neighbours' states, so its weight in the filled states can be too high.", "These states are calculated without spin–orbit coupling, which would split Ba 5p.", "The remaining notes are on the crystal's structure and ground state.", "The gap in r²SCAN is typically 20 to 30% too narrow, by our tests."], "caution": "Some of these results are doubtful; see the notes after them.", "structure": {"cell": {"a": 17.72, "b": 10.683, "c": 7.293, "beta": 98.77}, "sites": [["Ba", "4e", 0.0773, 0.0841, 0.6754], ["Ba", "4e", 0.0964, 0.7144, 0.5066], ["Ba", "4e", 0.2452, 0.2142, 0.9566], ["Ba", "4e", 0.2503, 0.5452, 0.7945], ["Ba", "4e", 0.4043, 0.7365, 0.5486], ["Ba", "4e", 0.4194, 0.1044, 0.6696], ["Ga", "4e", 0.0661, 0.0737, 0.2036], ["Ga", "4e", 0.2652, 0.5599, 0.299], ["Ga", "4e", 0.4106, 0.071, 0.187], ["O", "2a", 0, 0, 0], ["O", "4e", 0.0064, 0.6559, 0.1816], ["O", "4e", 0.1001, 0.5682, 0.8381], ["O", "4e", 0.1418, 0.1848, 0.1793], ["O", "4e", 0.1827, 0.5344, 0.4186], ["O", "4e", 0.2609, 0.0613, 0.6176], ["O", "4e", 0.2842, 0.7196, 0.2319], ["O", "4e", 0.3445, 0.1773, 0.2837], ["O", "4e", 0.3524, 0.0023, 0.9682], ["O", "4e", 0.4254, 0.5638, 0.8481], ["O", "4e", 0.4946, 0.1603, 0.1497]], "relaxed_in": "r²SCAN", "starting_structure": "a measured one from the Crystallography Open Database"}, "values": {"filled_shells": {"Ba 5p": {"electrons_per_atom": 5.9, "centre_eV": -10.62, "lower_mark_eV": -11.2, "upper_mark_eV": -9.6}, "Ga 4s": {"electrons_per_atom": 0.5, "centre_eV": -4.62, "lower_mark_eV": -6.4, "upper_mark_eV": -3.5}, "Ga 4p": {"electrons_per_atom": 0.8, "centre_eV": -2.4, "lower_mark_eV": -5.9, "upper_mark_eV": -1.4}, "O 2p": {"electrons_per_atom": 5.2, "centre_eV": -1.19, "lower_mark_eV": -3.4, "upper_mark_eV": -0.3}}, "shares_within_0.3_eV_of_the_valence_band_top_percent": {"O 2p": 92, "Ba 5d": 2, "the rest": 5}, "shares_within_0.3_eV_of_the_conduction_band_bottom_percent": {"O 2p": 10, "Ba 5d": 10, "Ga 4s": 6, "Ga 4p": 2, "the rest": 72}, "shares_of_the_highest_filled_state_percent": {"O 2p": 93, "Ba 5d": 1, "the rest": 6}, "shares_of_the_lowest_empty_state_percent": {"O 2p": 8, "Ba 5d": 7, "Ga 4s": 6, "Ga 4p": 1, "the rest": 78}}, "ground_state": {"method": "r²SCAN", "program": "our DFT code", "energy_above_hull_meV_per_atom": 0, "magnetic_order": "none"}, "notes_on_the_results": {"notes": ["The highest energy at which Ba 5p holds most of the states is −9.81 eV, and the next band begins 4.40 eV above that.", "The rest of the states lies in shells that aren't named, such as most elements' outer s, or in no orbital, as between the atoms. At the conduction-band bottom it is so large that the named shells are a poor description. Most metals' empty p shells aren't projected on, so their neighbours' counts and shares take in part of that weight."]}, "run_times": {"this_property": ["Our DFT code, r²SCAN single point with density of states, 2 runs (78 atoms, 36 k-points, 192-point k-mesh for the density of states): 7.4 to 11 min each on 16 vCPUs (AMD EPYC).", "Of these, the runs added for the analysis of the shells (methods run: r²SCAN) used 2.0 vCPU-hours.", "Of these, the runs added for the analysis of the band edges (methods run: r²SCAN) used 2.9 vCPU-hours.", "A calculation may also rest on runs that weren't added for it."]}}